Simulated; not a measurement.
{"formula": "PtCrSbO6", "space_group": "P4_2nm", "property": "electric field gradients and quadrupole couplings", "method": {"name": "r²SCAN+U (U = 1 eV on Cr)", "program": "dft", "known_error": "In our tests on 74 crystals, none a known magnet or with a U, 83 quadrupole couplings lay typically 10% from the measured ones, but small ones can be far off, and in four salts with nearly degenerate d orbitals Fe's Mössbauer splittings were mostly 1.6 to 3 times too large."}, "notes": ["The gradients are for atoms at rest. Vzz is the tensor's principal value of largest size. A coupling is the size of eQVzz/h, for the isotope's tabulated quadrupole moment Q (Stone, IAEA, INDC(NDS)-0833, 2021). A site's number counts its element's sites in the structure's order.", "Spin–orbit coupling is left out, which can move the gradients at and beside Pt and Sb. In our tests it moved some heavy elements' by next to nothing, and Bi's in Bi₂Se₃ by over half.", "The gradients are those of the magnetic state, whose order, uneven filling of the orbitals or slight distortion can give a site a gradient or an asymmetry that the structure's symmetry forbids. Where it makes a site's atoms differ, the largest is given. An NQR line leaves out the hyperfine field of that order, which would split it.", "The remaining notes are on the crystal's structure and ground state.", "In our tests on oxides, the gap in r²SCAN with a U missed measured ones by 0.5 eV on average, and was about as often too wide as too narrow.", "r²SCAN+U can choose the wrong magnetic order, or give one to a crystal that really has none."], "caution": "Some of these results are doubtful; see the notes after them.", "values": {"sites": {"Pt": {"Vzz_1e21_V_per_m2": null}, "Cr": {"Vzz_1e21_V_per_m2": 1.45, "asymmetry": 0.41, "isotope": "53Cr", "quadrupole_coupling_size_MHz": 5.27, "highest_NQR_line_MHz": 2.71}, "Sb": {"Vzz_1e21_V_per_m2": 5.7, "asymmetry": 0.96, "Vzz_axis": "at right angles to c", "isotope": "121Sb", "quadrupole_coupling_size_MHz": 74.9, "highest_NQR_line_MHz": 19.9}, "O1": {"Vzz_1e21_V_per_m2": -13.4, "asymmetry": 0.72, "isotope": "17O", "quadrupole_coupling_size_MHz": 8.3, "highest_NQR_line_MHz": 2.3}, "O2": {"Vzz_1e21_V_per_m2": -14.2, "asymmetry": 0.66, "isotope": "17O", "quadrupole_coupling_size_MHz": 8.79, "highest_NQR_line_MHz": 2.46}, "O3": {"Vzz_1e21_V_per_m2": -14.8, "asymmetry": 0.45, "isotope": "17O", "quadrupole_coupling_size_MHz": 9.17, "highest_NQR_line_MHz": 2.65}}}, "structure": {"cell": {"a": 4.579, "c": 9.303}, "sites": [["Pt", "2a", 0, 0, 0], ["Cr", "2a", 0, 0, 0.3335], ["Sb", "2a", 0, 0, 0.6657], ["O", "4c", 0.1924, 0.1924, 0.1694], ["O", "4c", 0.1917, 0.1917, 0.4995], ["O", "4c", 0.194, 0.194, 0.8314]], "relaxed_in": "r²SCAN+U (U = 1 eV on Cr)", "starting_structure": "a calculated one from the Alexandria database"}, "ground_state": {"method": "r²SCAN+U", "program": "dft", "energy_above_hull_meV_per_atom": 0, "magnetic_order": "antiferromagnetic"}, "notes_on_the_results": {"notes": ["In 10²¹ V/m², Vzz comes out as −7.6 (asymmetry 0.69) at Pt. That isn't given as a value, since it's what is left of large parts that cancel, on which our codes have disagreed.", "By Löwdin's projections, Sb's p orbital along the axis of Vzz holds 0.57 electrons, and the two across it 0.59 each on average. These counts move charge from anions to cations, so they compare only between sites with like neighbours, and to about 0.03 electron. In our tests an imbalance of under 0.2 electron followed the gradient poorly.", "Where the asymmetry is near 1, Vzz's sign and axis say little."]}, "run_times": {"this_property": ["r²SCAN+U single point with electric field gradients (36 atoms, 100 k-points, spin-polarised): 33 s on 16 vCPUs (AMD EPYC).", "r²SCAN+U single point (36 atoms, 100 k-points, spin-polarised): 41 s on 16 vCPUs (AMD EPYC).", "Together these used 20 vCPU-minutes."]}}